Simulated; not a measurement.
{"formula": "Mn3Fe2Si3", "space_group": "P6_3/mcm", "property": "surface energy and work function", "of": {"face": "(0 0 0 1)", "termination": "half a plane of Fe, with Mn3Si3 at 1.18 Å beneath it as cut"}, "method": {"name": "r²SCAN on a slab", "program": "dft", "known_error": "In our r²SCAN tests on four faces of Fe and Ni, work functions were 0.25 to 1.0 eV too low, and Fe's mean surface energy matched measurement; other magnets' are untested."}, "notes": ["The slab was started in the crystal's magnetic order, and no other was tried at the face.", "The surface stress is rough: in our test on one face of a metal, it went from 0.8 to 1.9 N/m with the mesh and the thickness.", "The moments are sizes, for each element's outermost atoms, however deep those lie. Each is within a sphere whose radius is about 0.4 of its atom's shortest bond, so a change in that bond at the face changes the value by that alone.", "The cut leaves half of one plane on each side, and a face that ends in a whole plane can have very different values.", "The slab is bare and stoichiometric. A learned potential (PET-OMat) chose its cut and starting positions, from which r²SCAN relaxed it. A reconstruction may have been missed, and no other thickness was tried.", "The remaining notes are on the crystal's structure and ground state.", "r²SCAN can give a metal moments that are too large, or that the real one lacks, and can choose the wrong order.", "r²SCAN's large moments on Mn made several metals' volumes over 5% too large in our tests."], "values": {"surface_energy_J_per_m2": 1.9, "work_function_eV": 4.03, "tensile_surface_stress_averaged_over_directions_N_per_m": 1.5, "outer_atoms_move_out_from_slab_middle_A": {"Fe": -0.15}, "moment_within_spheres_of_topmost_atoms_μB": {"Fe": 2.4, "Mn": 3.33}, "their_moment_within_spheres_in_the_crystal_μB": {"Fe": 1.89, "Mn": 3.2}}, "structure": {"cell": {"a": 6.919, "c": 4.702}, "sites": [["Mn", "6g", 0.2384, 0, 0.25], ["Fe", "4d", "1/3", "2/3", 0], ["Si", "6g", 0.5978, 0, 0.25]], "relaxed_in": "r²SCAN", "starting_structure": "a calculated one from the Open Quantum Materials Database", "slab": {"atoms": 48, "thickness_A": 14.1, "surface_cell": {"a": 6.92, "b": 6.92, "gamma": 120.0}}}, "ground_state": {"method": "r²SCAN", "program": "dft", "energy_above_hull_meV_per_atom": 0, "magnetic_order": "ferromagnetic"}, "notes_on_the_results": {"notes": ["The cut breaks 14.5 Fe–Si (2.41 Å), 14.5 Mn–Fe (2.94 Å), 14.5 Mn–Mn (2.87 Å), 14.5 Mn–Si (2.61 Å) and 4.8 Fe–Fe (2.35 Å) bonds per nm², for the two new faces together.", "Another cut of this face gives 1.92 J/m², as the mean of its two sides."]}, "run_times": {"this_property": ["The learned potential PET-OMat, first guess at the structure, which DFT may not use (16 atoms): 8 s on 4 vCPUs (AMD EPYC).", "The learned potential PET-OMat, screening and relaxations of candidate slabs, 3 runs (at most 96 atoms): from 52 s (1 face) to 2.4 min (11 faces) on 16 vCPUs, summing to 4.3 min.", "r²SCAN relaxation in a fixed cell, 5 runs (spin-polarised, cell with vacuum): from 56 s (32 atoms, 48 k-points, 4 steps) to 3.2 min (48 atoms, 30 k-points, 5 steps) on 16 vCPUs (AMD EPYC), summing to 10 min.", "r²SCAN single point, 8 runs (spin-polarised): from 22 s (16 atoms, 896 k-points) to 3.0 min (48 atoms, 56 k-points, cell with vacuum) on 16 vCPUs (AMD EPYC), summing to 13 min.", "Together these used 7.2 vCPU-hours.", "These runs were for 5 cuts of its faces together."]}}